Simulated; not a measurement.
{"formula": "SbP5O14", "space_group": "Pnma", "property": "point defect", "of": {"defect": "O vacancy", "site": ["O", "8d", 0.1248, 0.5026, 0.6755]}, "method": {"name": "DD-RSH-CAM supercell at one k-point, with the atoms held where r²SCAN left them after a search in PBEsol, and corrected for its size", "program": "VASP 6.6.1, with our DFT code for the band gap and the permittivities, and pydefect 0.10.1 for the correction", "known_error": "Seven anion vacancies' levels were 0.2 eV from measured ones on average."}, "notes": ["VASP then ran DD-RSH-CAM on seven of the defect's structures and on the perfect cell, with the atoms held. Those are the states that were stable in r²SCAN or might become so, and the hybrid hasn't tested any other charge. The valence-band top is the perfect cell's highest level, moved by r²SCAN's step from its k-point to the true top, and the gap of 8.3 eV is DD-RSH-CAM's by our DFT code. These values leave out spin–orbit coupling, which narrows the ground state's gap by 0.14 eV. DD-RSH-CAM's share of exact exchange falls from 100% at short range to 35% at long range, which is the inverse of the crystal's electronic permittivity, and is half way between at 0.4 Å.", "Only the nearest neighbours are listed, so longer bonds may be left out.", "In our tests on nine oxides of Zn, Cd or main-group metals, DD-RSH-CAM's gap was always wider than the measured one, by 0.7 eV on average. So this gap may be too wide, and levels may lie nearer one edge or both than is given.", "The remaining notes are on the crystal's structure and ground state.", "The gap in r²SCAN is typically 20 to 30% too narrow, by our tests.", "With spin–orbit coupling a gap in r²SCAN is usually too narrow, so it needn't be nearer the real one than the gap without."], "caution": "Some of these results are doubtful; see the notes after them.", "structure": {"cell": {"a": 8.739, "b": 12.884, "c": 9.117}, "sites": [["Sb", "4c", 0.0207, 0.25, 0.083], ["P", "4c", 0.435, 0.25, 0.0056], ["P", "8d", 0.0029, 0.582, 0.2999], ["P", "8d", 0.248, 0.5652, 0.7721], ["O", "4c", 0.2768, 0.25, 0.9492], ["O", "4c", 0.4707, 0.25, 0.165], ["O", "8d", 0.0059, 0.6305, 0.156], ["O", "8d", 0.0296, 0.1536, 0.5641], ["O", "8d", 0.1248, 0.5026, 0.6755], ["O", "8d", 0.1511, 0.1161, 0.1617], ["O", "8d", 0.1559, 0.526, 0.3491], ["O", "8d", 0.1737, 0.6259, 0.8893]], "relaxed_in": "r²SCAN", "starting_structure": "a guess, made by putting other elements into another crystal's structure, and relaxing or resizing it with learned potentials"}, "values": {"host_band_gap_eV": 8.29, "stable_charges": [2, 0, -2], "further_charges_may_be_stable": true, "transition_levels": [{"charges": "+2/0", "above_valence_band_eV": 4.51, "below_conduction_band_eV": 3.78}, {"charges": "0/-2", "above_valence_band_eV": 5.17, "below_conduction_band_eV": 3.13}]}, "ground_state": {"method": "r²SCAN", "program": "our DFT code", "energy_above_hull_meV_per_atom": 0, "magnetic_order": "none"}, "notes_on_the_results": {"notes": ["Charges from +2 to −4 were calculated, in a supercell of 80 atoms whose images lie 8.7 Å apart. There, at one mean-value k-point, away from Γ, VASP relaxed 22 defect structures with PBEsol, and then, with r²SCAN, the best at each charge that the defect held. A relaxation stops, often at its first step in the second functional, once it is predicted to gain under 4 meV more in the first or 8 meV in the second, and that gain is counted. One that runs out of steps may have up to 50 meV left. The size correction (after Kumagai and Oba) uses a static permittivity of 11 to 21 by axis. Of three sites it is on the one that is lowest at a charge of +2, by 1.51 and 2.74 eV in PBEsol. Its other charges were started only there, and on another site its levels may differ. Of the eight sites that O has, only three were calculated.", "The study in r²SCAN has these doubts. A charge more negative than −2 would be unusual for this defect, and isn't counted. Whether a charge more negative than −2 is stable isn't known, since that turns on an energy that this method can't give. The hybrid ran only on its structures, so a level beside a charge of −3 isn't settled here either.", "As the Fermi level rises through the gap, the defect's charge seems to go from +2 to 0, then −2, then −3, then −4. (+2/0) lies 4.51 eV above the valence-band top and 3.78 eV below the conduction-band bottom. It takes more than one electron at once (negative U), and there the charge +1 lies 0.79 eV higher. (0/−2) lies 5.17 eV above the valence-band top and 3.13 eV below the conduction-band bottom. It takes more than one electron at once (negative U), and there the charge −1 lies 0.95 eV higher. (−2/−3) isn't settled, and came out 6.21 eV above the valence-band top and 2.09 eV below the conduction-band bottom. (−3/−4) isn't settled, and came out 6.50 eV above the valence-band top and 1.80 eV below the conduction-band bottom.", "Counting from the valence-band top, the study from r²SCAN's energies, in HSE06's gap of 6.3 eV, has (+2/0) at 2.91 eV; (0/−2) at 3.94 eV; (−2/−3) at 5.29 eV; (−3/−4) at 5.57 eV. That puts (+2/0) 3.41 eV, (0/−2) 2.39 eV, (−2/−3) 1.04 eV and (−3/−4) 0.76 eV below HSE06's conduction-band bottom. Not all of that study's levels are settled.", "At a charge of +2, one P atom nearby moves 1.3 Å away from the site, and then has 4 O at 1.47 to 1.63 Å, while one other P atom moves 0.8 Å away from the site. At a charge of 0, its 2 nearest P (at first 1.58 to 1.61 Å away) move by 0.2 to 0.4 Å inwards. At a charge of −2, one O atom nearby moves 1.0 Å away from the site, and then has 1 P at 1.54 Å. At a charge of −3, with one unpaired electron and 82% of the atoms' spin on one Sb, one O atom nearby moves 1.0 Å away from the site, and then has 1 P at 1.56 Å and 1 Sb at 2.17 Å, while 4 other O atoms move 0.5 to 0.6 Å. At a charge of −4, one Sb atom nearby moves 1.2 Å towards the site, and then has 4 O at 2.25 to 2.51 Å.", "At a charge of −4, DD-RSH-CAM leaves a force of 1.9 eV/Å, net of any in the perfect cell, on an atom, so that state might gain up to some tenths of an eV by relaxing.", "At a charge of −3 or −4 the defect has more electrons than its kind usually holds. The extra electrons may be trapped on the host's atoms beside it, and no run shows whether they would be lower if trapped far away.", "The remaining notes are on the crystal's structure and ground state.", "The ground state's band edges weren't searched for again with spin–orbit coupling, so its gap with that may be too wide."]}, "run_times": {"this_property": ["Our DFT code, r²SCAN DFPT permittivity and Born charges with their ground state (80 atoms, 12 k-points, further k-points of its own for the field's response): 84 s on 16 vCPUs (Intel Xeon).", "Our DFT code, RPA@r²SCAN dielectric matrix at one q-point with its ground state (80 atoms, 1 k-point, 4,282 empty bands, 100 eV screening cutoff): 6.4 min on 16 vCPUs (Intel Xeon).", "Our DFT code, DD-RSH-CAM single point (80 atoms, 4 k-points): 3.5 min on 32 vCPUs (Intel Xeon).", "Our DFT code, DD-RSH-CAM's screened stand-in single point with band energies (80 atoms, 4 k-points, bands at 2 k-points): 6.1 min on 32 vCPUs (Intel Xeon).", "Our DFT code, r²SCAN single point (80 atoms, 12 k-points): 10 s on 16 vCPUs (AMD EPYC).", "Our DFT code, HSE06 single point with band energies (80 atoms, 4 k-points, bands at 2 k-points): 5.6 min on 32 vCPUs (Intel Xeon).", "Our DFT code, r²SCAN single point with band energies (80 atoms, 24 k-points, bands at 4 k-points): 55 s on 16 vCPUs (Intel Xeon).", "Our DFT code, r²SCAN DFPT Γ-point phonons, permittivity and Born charges with their ground state (80 atoms, 12 k-points, further k-points of its own for the field's response): 4.3 min on 16 vCPUs (AMD EPYC).", "pydefect, finite-size charge corrections, 30 runs: 2 to 4 s each on 4 vCPUs (AMD EPYC), summing to 82 s.", "Its runs, timed or not, include those on the perfect crystal, and the semilocal search for the defect's structures."]}}